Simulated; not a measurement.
{"formula": "Ba6RhAu2O", "space_group": "P2_1/c", "property": "plasma frequency and Fermi velocity", "method": {"name": "r²SCAN", "program": "The DFT code and BoltzTraP2 26.3.1", "known_error": "In our tests on 28 metals, its plasma frequencies missed the measured ones by 13% in the median and were mostly too high, most of all in the magnets Fe and FeSn, at 1.7 and 2.6 times the measured."}, "notes": ["BoltzTraP2 interpolated the bands from 4686 irreducible k-points. The sums over the Fermi surface are at 300 K, without spin–orbit coupling. The plasma frequency is Drude's, unscreened. All electrons are taken to have one mean free path λ, which isn't calculated. Correlations that make electrons heavier are left out."], "values": {"plasma_frequency_eV": 1.76, "rms_fermi_velocity_1e5_m_per_s": 2.47, "resistivity_times_mean_free_path_1e-16_ohm_m2": 42.1, "lowest_plasma_frequency_eV": 1.64, "highest_plasma_frequency_eV": 1.9, "resistivity_times_mean_free_path_along_best_axis_1e-16_ohm_m2": 37.5, "resistivity_times_mean_free_path_along_worst_axis_1e-16_ohm_m2": 47.8}, "structure": {"cell": {"a": 7.559, "b": 8.278, "c": 13.34, "beta": 124.35}, "sites": [["Ba", "4e", 0.1447, 0.1789, 0.4467], ["Ba", "4e", 0.2678, 0.6939, 0.4424], ["Ba", "4e", 0.3754, 0.0297, 0.2628], ["Rh", "2a", 0, 0, 0], ["Au", "4e", 0.2081, 0.0961, 0.7484], ["O", "2d", 0.5, 0, 0.5]], "relaxed_in": "r²SCAN", "starting_structure": "a calculated one from the Alexandria database"}, "ground_state": {"method": "r²SCAN", "program": "dft", "energy_above_hull_meV_per_atom": 65, "magnetic_order": "none"}, "notes_on_the_results": {"notes": ["The plasma frequency is 1.90 eV at 15° from [10−1], 1.73 along b and 1.64 at 21° from [101], with a root mean square of 1.76. On their own k-mesh, these sums have 0.67 states per eV and atom at the Fermi level.", "The resistivity times λ is 37.5 × 10⁻¹⁶ Ω m² at 9° from [10−1], 42.3 along b and 47.8 at 27° from [101], with a harmonic mean of 42.1."]}, "run_times": {"this_property": ["r²SCAN single point with band energies, 18 runs (20 atoms, 72 k-points): from 20 s (bands at 39 k-points) to 5.7 min (bands at 649 k-points) on 16 vCPUs, summing to 47 min.", "BoltzTraP2, band interpolation and Boltzmann transport, 5 runs (20 atoms, 9 bands): from 2 s (39 irreducible k-points) to 15 s (1,728 irreducible k-points) on 4 vCPUs (AMD EPYC), summing to 26 s.", "BoltzTraP2, band interpolation and Boltzmann transport (20 atoms, 9 bands, 4,686 irreducible k-points): 59 s on 32 vCPUs (Intel Xeon).", "Together these used 13 vCPU-hours."]}}